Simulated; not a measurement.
{"formula": "HfFeH3", "space_group": "Cmcm", "property": "refractive index and optical absorption", "method": {"name": "r²SCAN by independent particles, moved to HSE06's gap, without excitons, local fields, phonons or spin–orbit coupling", "program": "our DFT code", "known_error": "We have no test on magnets, and in our tests on 54 other crystals with direct gaps over 1.2 eV, it missed the refractive index measured below the gap by 3% on average."}, "notes": ["HSE06 can open a false gap in a magnetic chalcogenide, pnictide or intermetallic compound of V, Cr, Fe, Co or Ni that is really a metal, or make a real gap far too wide: in one of our tests three times the measured one.", "The onsets share the error of HSE06's gap. In our tests on 44 magnetic insulators of 3d metals, HSE06 missed the measured gap, mostly an edge of absorption, by 0.7 eV on average, and was usually too wide.", "The remaining notes are on the crystal's structure and ground state.", "r²SCAN can choose the wrong magnetic order, or give one to a crystal that really has none.", "r²SCAN puts the magnetic metals Cr, Fe and Co too low in energy beside many of their compounds, so this crystal's energy above the hull may be too high."], "caution": "Some of these results are doubtful; see the notes after them.", "structure": {"cell": {"a": 3.486, "b": 10.333, "c": 4.307}, "sites": [["Hf", "4c", 0, 0.1254, 0.25], ["Fe", "4c", 0, 0.417, 0.25], ["H", "4c", 0, 0.9176, 0.25], ["H", "8f", 0, 0.3087, 0.5081]], "relaxed_in": "r²SCAN", "starting_structure": "a calculated one, made by putting other elements into a structure from the Materials Project or the Crystallography Open Database and relaxing it with the learned potential PET-OMat"}, "values": {"refractive_index_at_long_wavelengths": 4.23, "electronic_permittivity": 17.9, "refractive_index_at_589_nm": 4.12, "refractive_index_at_589_nm_by_polarisation": {"along a": 4.37, "along b": 3.98, "along c": 4.01}, "birefringence_at_long_wavelengths": 0.523, "birefringence_at_589_nm": 0.713, "abbe_number": null, "onset_of_direct_absorption_at_1_per_μm_eV": 1.31, "onset_above_band_gap_eV": 0.4, "onset_of_direct_absorption_at_10_per_μm_eV": 1.39, "direct_absorption_at_589_nm_per_μm": 35, "efficiency_of_an_ideal_solar_cell_0.5_μm_thick_by_direct_absorption_percent": 20.1}, "ground_state": {"method": "r²SCAN", "program": "our DFT code", "energy_above_hull_meV_per_atom": 34, "magnetic_order": "antiferromagnetic"}, "repeats": [{"of": "an absorption spectrum", "report": ["Where the record gives no value, any figure that this repeat has for it isn't a value either.", "Optical spectrum by independent particles, in VASP with r²SCAN, on the structure that r²SCAN relaxed in our DFT code, without excitons, local fields, phonons or spin–orbit coupling. It takes from our DFT code what the highest bands add to ε₁. VASP's own direct gap at our DFT code's k-point is 0.53 eV, against 0.52 in our DFT code. VASP's spectrum is moved to the first run's gaps in HSE06, which weren't repeated here.", "It gives: Kane energy of the transition across the least direct gap, 0.01 eV; photon energy at which absorption reaches 1 per μm, 1.35 eV; height of the onset of absorption above the band gap, 0.44 eV; absorption coefficient at 589 nm, 36.56 per μm; spread of the onset of absorption between polarisations, 0.04 eV; refractive index at 589 nm, 4.17; birefringence at 589 nm, 0.620; electronic permittivity by independent particles, 17.69; limiting solar efficiency of a film 500 nm thick, 19.7%.", "The following aren't converged in VASP, but are given, since they differ from our DFT code's by far more than they change between VASP's k-meshes: birefringence at 589 nm (0.604 on the coarser mesh).", "What follows moves so much on a coarser k-mesh that VASP's result doesn't count as converged, and so it is set aside: long-wave birefringence by independent particles, 0.510 (0.503 on the coarser).", "The order of its spins splits polarisations that the printed crystal makes alike, so we don't rely on its spread of the onsets.", "A run of VASP's spectrum on a denser k-mesh didn't finish."]}], "notes_on_the_results": {"notes": ["Every transition is moved up by 0.79 eV, which makes the least direct gap 1.31 eV, as in HSE06. The band gap in HSE06 is 0.91 eV, and without phonons nothing is absorbed between the two.", "The transition across r²SCAN's least direct gap is weak: its Kane energy 2|p|²/m is 0.02 eV, as a mean over polarisations (0.00 along a, 0.00 along b and 0.05 along c). No transition at that point up to 3.0 eV higher has a mean Kane energy of 1 eV. But absorption is strong just above that gap, so the transition across the least direct gap doesn't describe the edge.", "The polarisations' onsets lie close together: their spread, from where one reaches 1 per μm to where all do, is 0.05 eV.", "Up to 8 eV, the mean ε₂, smoothed by 0.1 eV, has peaks of 17 at 1.8 eV and 21 at 2.8 eV.", "Light of 589 nm lies above the direct gap, so the index there is the real part of a complex one, which we haven't tested and which can change fast with the wavelength. The mean index rises by 0.0338 from 656 to 486 nm, for an Abbe number of 92.4, which doesn't count, since the crystal absorbs at or near those wavelengths.", "Sunlight (AM1.5G) offers 52.1 mA/cm² above the band gap of 0.91 eV, of which a film 500 nm thick on a mirror, with no reflection at its front, absorbs 35.5 by direct transitions. With only the radiative loss of a perfect absorber with that gap, a film's efficiency would be 20.1%. With so indirect a gap a real film also absorbs with a phonon's help, as silicon does, and could be far more efficient. That is as uncertain as the absorption near the edge.", "The shift exceeds the gap that it corrects, so the strength of the absorption near the edge is uncertain. Where that absorption is strong, the index is uncertain too, even at long wavelengths. In a magnet one shift for all transitions is crude, and those within an ion's own shell, which colour many such crystals, are missing. Its magnetic order, with its orbitals, has less symmetry than the given structure, and so adds to any difference between polarisations. Domains, or warmth, would average that part out.", "The order of its spins splits polarisations that the given structure makes alike, so the spread of the onsets is unsure, and the birefringence may owe something to that order.", "The remaining notes are on the crystal's structure and ground state.", "Calculated moments can open a gap as narrow as this crystal's in one that is really a metal, as r²SCAN's do in TaSe₂, though a real gap may also be wider."]}, "run_times": {"this_property": ["Our DFT code, HSE06 single point with band energies, 2 runs (20 atoms, 50 k-points, bands at 8 k-points, spin-polarised): 23 to 80 s each on 16 vCPUs.", "Our DFT code, PBEsol+U single point, 4 runs (20 atoms, 18 k-points, spin-polarised): 11 to 13 s each on 4 vCPUs (Intel Xeon), summing to 48 s.", "Our DFT code, PBEsol+U search for the lowest filling of the orbitals (20 atoms, 18 k-points, spin-polarised, light settings): 97 s on 4 vCPUs (Intel Xeon).", "Our DFT code, r²SCAN single point with independent-particle optics (20 atoms, 240 k-points, 120-point k-mesh for the optics, 173 bands, k·p interpolation between the k-points, spin-polarised): 92 s on 16 vCPUs (Intel Xeon).", "Our DFT code, r²SCAN single point with independent-particle optics (20 atoms, 240 k-points, 1 k-point for the optics, 64 empty bands, spin-polarised): 35 s on 16 vCPUs (Intel Xeon).", "Together these used 71 vCPU-minutes."]}}